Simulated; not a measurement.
{"material": "P6/mmm LaGa₂(0001) on Fm-3m Co₂MnSn(111)", "family": "joints between two conductors", "design": {"substrate": "Co2MnSn", "film": "LaGa2", "fit": 1}, "method": "One abrupt interface between two stoichiometric slabs in vacuum, at 0 K, with the film strained to the substrate. Indices are on the axes of each space group's standard setting. Each crystal was relaxed beforehand in r²SCAN+rVV10 in VASP. The learned potential PET-MAD ranked its faces and endings, and with D3 chose the arrangement, and but for magnetic metals and some other magnets set the film's thinning and inner displacements and each slab's far face, which DFT holds as they are. r²SCAN+rVV10 in our DFT code (PAW, 480 eV, dipole correction) relaxed up to 6 Å on each side of the interface, and the same atoms of each slab alone, for up to three pairs of endings. The values are those of the pair with the highest work of separation less the cost of its two cuts, which is the potential's less what the bare slabs gain in DFT.", "check_against_measurements": {"summary": "The works were compared with published values for 30 pairs. The 6 pairs of solid elements, whose values rest on estimated surface energies, were 0.27 J/m² off (root mean square), but the 24 of a metal on a carbide, nitride or boride, mostly measured as liquid drops and then raised by 28% (the median by which the solid metals' calculated surface energies exceed their liquids' measured surface tensions), were 1.3 J/m² too high on average, and their differences hardly beat predicting none (1.15 against 1.26 J/m²). The work functions of 41 faces, nearly all of elements, were 0.31 eV off, and 0.11 eV too low on average. Works between other compounds, and the distance, are unchecked. About a fifth of the library was added after this comparison: most of its magnets, ordered alloys and semimetals, every crystal of over 24 atoms, and those with Pr, Nd or a noble gas.", "properties": {"work of separation": {"bar": "missed, with an error in a change of 1.18 J/m², against a bar of 0.45 and 1.44 for predicting no change", "least_change_taken_as_resolved": "1.45 J/m²"}, "contact potential": {"bar": "missed, with an error in a change of 0.41 eV, against a bar of 0.30 and 0.82 for predicting no change", "least_change_taken_as_resolved": "0.45 eV"}}}, "warnings": ["r²SCAN often makes a magnetic metal's moments too large, as it may Co₂MnSn's.", "Nothing tests how far the two crystals would react in time, or whether this interface could be grown. Other faces, endings or oxygen contents can give very different values."], "substrate": {"formula": "Co2MnSn", "space_group": "Fm-3m", "lattice_lengths_A": [5.935, 5.935, 5.935], "face": "(111)", "cells_in_the_ending": 1, "outer_planes_before_relaxing": "Co, Mn at 0.9 Å, Co at 1.7 Å, Sn at 2.6 Å", "on_the_relaxed_bare_face": "each element's outermost atom lies at a depth of 0.0 Å for Co, 0.8 Å for Mn and 2.5 Å for Sn", "bare_work_function_eV": 4.15}, "film": {"formula": "LaGa2", "space_group": "P6/mmm", "lattice_lengths_A": [4.283, 4.283, 4.457], "face": "(0001)", "cells_in_the_ending": 1, "outer_planes_before_relaxing": "Ga₂, La at 2.2 Å", "on_the_relaxed_bare_face": "each element's outermost atom lies at a depth of 0.0 Å for Ga and 2.0 Å for La", "note": "The lattice lengths are the unstrained crystal's, and the bare levels the strained film's.", "bare_work_function_eV": 4.42}, "fit": "1 cell of LaGa₂(0001) on 1 of Co₂MnSn(111), with [2-1-10] along [10-1], in 15.3 Å² and 25 atoms; the film is strained by −2.0% and −2.0% in the plane and +2.2% along its normal", "values": {"work_of_separation_J_per_m2": 4.81, "shortest_distance_across_A": 2.39, "contact_potential_eV": 0.27}, "standard_errors": {}, "definitions": {"work_of_separation_J_per_m2": "The energy to part the interface into two relaxed slabs, with the film still strained.", "shortest_distance_across_A": "The shortest distance between an atom of the substrate and one of the film.", "contact_potential_eV": "The film's work function less the substrate's, on the bare faces that join."}, "search": ["the learned potential PET-MAD, with D3's dispersion, relaxed 32 placings of 4 pairs of endings, and has a work of separation of 4.90 J/m² for this one", "Co₂MnSn ends, before relaxing and in one cell of its face, in Co, Mn at 0.9 Å, Co at 1.7 Å, Sn at 2.6 Å", "LaGa₂ ends, before relaxing and in one cell of its face, in Ga₂, La at 2.2 Å", "the potential has no spin, and was given Ni in place of Co and Cr in place of Mn", "in the search, magnetic Co₂MnSn kept its bulk's structure throughout"], "other_endings": ["in the same DFT with LaGa₂ ending in La, Ga₂ at 2.2 Å, which ranks 1.49 J/m² behind: contact potential −0.80 eV and work of separation 3.32 J/m², with a bare work function of 3.35 eV for LaGa₂ and La–Co nearest across (its joined cell's furthest atom, of Co, moved 0.20 Å)"], "bonding": "shortest distance across 2.39 Å (Ga–Co, the film's atom first); contacts within 1.17 times their covalent radii and 0.7 Å of both atoms' shortest: Ga–Co 45.9 per nm² at 2.39–2.85 Å, Ga–Mn 26.2 per nm² at 2.54–2.91 Å", "magnetism": ["bulk Co₂MnSn is ferromagnetic, with 1.0 µB on Co and 3.4 µB on Mn and 5.2 µB for each formula unit, which came lowest from 10 collinear starts in VASP's r²SCAN before it was relaxed, by 96 meV for each magnetic atom; longer and non-collinear orders weren't tried, and the real crystal's may differ", "in our DFT code's spheres, which differ from VASP's, its magnetic atoms nearest the interface have 1.4 µB on Co, against 1.8 µB on Co at the bare face; inside the slab they have 3.4 µB on Mn and 1.0 µB on Co", "with spins started as in the bulk, the joined cell has 20.8 µB, and its parts 22.2"], "moments_of_the_structures_atoms_bohr_magnetons": [-0.08, 1.23, 3.46, 1.13, -0.06, 1.08, 3.39, 1.0, -0.06, 1.09, 3.37, 1.16, -0.05, 1.18, 3.4, 1.36, -0.12, -0.0, -0.0, -0.01, 0.0, 0.0, 0.01, -0.06, -0.02], "structure": {"cell_A": [[4.197, 0.0, 0.0], [-2.098, 3.635, 0.0], [0.0, 0.0, 38.4]], "symbols": "Sn Co Mn Co Sn Co Mn Co Sn Co Mn Co Sn Co Mn Co La Ga Ga La Ga Ga La Ga Ga", "substrate_atoms": 16, "positions_from_the_learned_potential_A": [[2.1, 1.21, 6.61], [0.0, 2.42, 7.47], [0.0, 0.0, 8.32], [2.1, 1.21, 9.18], [0.0, 2.42, 10.04], [0.0, 0.0, 10.89], [2.1, 1.21, 11.75], [0.0, 2.42, 12.61], [0.0, 0.0, 13.46], [2.1, 1.21, 14.32], [-0.0, 2.42, 15.18], [0.0, 0.0, 16.03], [2.1, 1.21, 16.89], [-0.0, 2.42, 17.75], [0.0, 0.0, 18.6], [2.1, 1.21, 19.46], [2.1, 1.23, 31.79], [0.01, 0.01, 29.78], [0.01, 2.43, 29.81], [2.11, 1.22, 27.44], [0.0, 0.01, 25.24], [0.0, 2.44, 25.24], [2.1, 1.22, 22.97], [0.01, 0.0, 21.05], [0.0, 2.42, 20.15]], "relaxed_positions_A": [[2.1, 1.21, 6.61], [0.0, 2.42, 7.47], [0.0, 0.0, 8.32], [2.1, 1.21, 9.18], [0.0, 2.42, 10.04], [0.0, 0.0, 10.89], [2.1, 1.21, 11.75], [0.0, 2.42, 12.61], [0.0, 0.0, 13.46], [2.1, 1.21, 14.33], [0.0, 2.42, 15.18], [0.0, -0.0, 16.03], [2.1, 1.21, 16.91], [0.0, 2.42, 17.77], [0.0, -0.0, 18.54], [2.1, 1.21, 19.58], [2.1, 1.21, 31.83], [0.01, -0.0, 29.82], [0.01, 2.42, 29.85], [2.11, 1.21, 27.48], [0.0, 0.0, 25.27], [0.0, 2.42, 25.27], [2.1, 1.21, 22.98], [0.0, 0.0, 21.08], [0.0, 2.42, 20.16]], "largest_force_eV_per_A": 0.018}, "run_times": ["structure search with the learned potential PET-MAD and D3 (25 atoms): 79 s on 16 vCPUs (AMD EPYC).", "r²SCAN+rVV10 relaxation of a slab in our DFT code, 3 runs (9 to 25 atoms): 69 to 5,387 s each on 16 vCPUs (Intel Xeon).", "r²SCAN+rVV10 single point of a slab in our DFT code, 3 runs (9 to 25 atoms): 41 to 2,146 s each on 16 vCPUs (Intel Xeon).", "r²SCAN+rVV10 relaxation of a slab in our DFT code, 2 runs (16 to 25 atoms): 75 to 198 s each on 16 vCPUs (AMD EPYC).", "r²SCAN+rVV10 single point of a slab in our DFT code, 2 runs (16 to 25 atoms): 55 to 349 s each on 16 vCPUs (AMD EPYC, Intel Xeon)."]}